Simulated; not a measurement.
{"formula": "PrMn2Si2", "space_group": "I4/mmm", "property": "surface energy and work function", "of": {"face": "(0 0 1)", "terminations": ["Pr, with Si at 1.24 Å beneath it as cut", "Si, with 2 Mn at 1.38 Å beneath it as cut"]}, "method": {"name": "r²SCAN on a slab", "program": "our DFT code", "known_error": "In our r²SCAN tests on four faces of Fe and Ni, work functions were 0.25 to 1.0 eV too low, and Fe's mean surface energy matched measurement; other magnets' are untested."}, "notes": ["The slab was started in the crystal's magnetic order, and no other was tried at the face.", "The surface stress is rough: in our test on one face of a metal, it went from 0.8 to 1.9 N/m with the mesh and the thickness.", "The moments are sizes, for each element's outermost atoms, however deep those lie. Each is within a sphere whose radius is about 0.4 of its atom's shortest bond, so a change in that bond at the face changes the value by that alone.", "The cut breaks 23.2 Pr–Mn (3.34 Å), 23.2 Pr–Si (3.18 Å) and 5.8 Si–Si (2.47 Å) bonds per nm², for the two new faces together.", "The slab's two sides differ, so its energy and stress are their means, and any pair of numbers is in the order of the terminations.", "The slab is bare and stoichiometric. A learned potential (PET-OMat) chose its cut and starting positions, from which r²SCAN relaxed it, with its middle held. A reconstruction may have been missed, and no other thickness was tried.", "The remaining notes are on the crystal's structure and ground state.", "Pr is calculated as trivalent, with its 4f electrons held in the core, so their moment and levels are left out. Its PAW file is pslibrary's, regenerated with an added f projector that was set by agreement with VASP.", "r²SCAN can give a metal moments that are too large, or that the real one lacks, and can choose the wrong order.", "r²SCAN's large moments on Mn made several metals' volumes over 5% too large in our tests."], "caution": "The crystal's structure or ground state is in some doubt; see the notes after the results.", "values": {"mean_surface_energy_J_per_m2": 1.63, "work_function_eV": [2.51, 4.98], "mean_tensile_surface_stress_averaged_over_directions_N_per_m": 0.4, "outer_atoms_move_out_from_slab_middle_A": [{"Pr": -0.18}, {"Si": -0.3}], "moment_within_spheres_of_topmost_atoms_μB": [{"Mn": 3.48}, {"Mn": 3.21}], "their_moment_within_spheres_in_the_crystal_μB": [{"Mn": 3.46}, {"Mn": 3.46}]}, "structure": {"cell": {"a": 4.149, "c": 10.482}, "sites": [["Pr", "2a", 0, 0, 0], ["Mn", "4d", 0, 0.5, 0.25], ["Si", "4e", 0, 0, 0.382]], "relaxed_in": "r²SCAN", "starting_structure": "a measured one from the Crystallography Open Database", "slab": {"atoms": 10, "thickness_A": 10.5, "surface_cell": {"a": 4.15, "b": 4.15, "gamma": 90.0}}}, "ground_state": {"method": "r²SCAN", "program": "our DFT code", "energy_above_hull_meV_per_atom": 0, "magnetic_order_without_4f_moments": "antiferromagnetic"}, "notes_on_the_results": {"notes": ["Another cut of this face gives 1.56 J/m².", "The remaining notes are on the crystal's structure and ground state.", "Its volume ends 6% larger than in the measured structure from which it began, which is beyond the usual error."]}, "run_times": {"this_property": ["The learned potential PET-OMat, first guess at the structure, which DFT may not use (5 atoms): 17 s on 4 vCPUs (AMD EPYC).", "The learned potential PET-OMat, screening and relaxations of candidate slabs, 3 runs (at most 96 atoms): from 31 s (1 face) to 2.1 min (13 faces) on 16 vCPUs (AMD EPYC), summing to 3.6 min.", "Our DFT code, r²SCAN relaxation in a fixed cell, 5 runs (spin-polarised, cell with vacuum): from 21 s (10 atoms, 81 k-points, 4 steps) to 2.1 min (30 atoms, 36 k-points, 5 steps) on 16 vCPUs (AMD EPYC), summing to 5.1 min.", "Our DFT code, r²SCAN single point, 10 runs (spin-polarised): from 29 s (10 atoms, 196 k-points, cell with vacuum) to 1.9 min (30 atoms, 70 k-points, cell with vacuum) on 16 vCPUs (AMD EPYC), summing to 9.7 min.", "Together these used 4.9 vCPU-hours.", "These runs were for 5 cuts of its faces together."]}}